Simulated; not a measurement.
{"formula": "RhIr(BO3)2", "space_group": "R-3", "property": "effective masses", "method": {"name": "r²SCAN without spin–orbit coupling or phonons, as the bare bands' conductivity masses, averaged over each edge's carriers at 300 K", "program": "The DFT code and BoltzTraP2 26.3.1", "known_error": "We have no test on bands as narrow as its electrons' and holes', whose masses depend strongly on the functional, and whose real carriers often hop as small polarons."}, "notes": ["A carrier's mass is the harmonic mean over directions.", "The distance to the next band is the least at one k-point, among the states within 0.1 eV of the edge.", "Spin–orbit coupling on its heavy atoms can change the masses markedly.", "Coordinates of k are in the reciprocal axes of the conventional cell.", "The remaining notes are on the crystal's structure and ground state.", "In our tests on compounds of Rh, Ir, Pd, Pt or Au with oxygen or a halogen, the gap in r²SCAN was typically 30 to 50% narrower than HSE06's, which may itself be too wide."], "caution": "Some of these results are doubtful; see the notes after them.", "values": {"electron_mass_mₑ": 3.3, "electron_masses_by_direction_mₑ": {"in the ab plane": 2.9, "along c": 4.5}, "electron_density_of_states_mass_mₑ": 8.2, "effective_density_of_conduction_states_at_300_K_per_cm3": 5.9e+20, "conduction_bottom_at": "zone-boundary point k = (0, 0.5, 1)", "distance_to_the_next_conduction_band_eV": 0.15, "hole_mass_mₑ": 3.7, "hole_masses_by_direction_mₑ": {"in the ab plane": 3.5, "along c": 4.3}, "hole_density_of_states_mass_mₑ": 13, "effective_density_of_valence_states_at_300_K_per_cm3": 1.2e+21, "valence_top_at": "near k = (0.11, 0.36, 1.42)", "distance_to_the_next_valence_band_eV": 0.06}, "structure": {"cell": {"a": 4.669, "c": 14.492}, "sites": [["Rh", "3a", 0, 0, 0], ["Ir", "3b", 0, 0, 0.5], ["B", "6c", 0, 0, 0.2503], ["O", "18f", 0.0006, 0.2943, 0.25]], "relaxed_in": "r²SCAN", "starting_structure": "a calculated one from the Open Quantum Materials Database"}, "ground_state": {"method": "r²SCAN", "program": "dft", "energy_above_hull_meV_per_atom": 46, "magnetic_order": "none"}, "notes_on_the_results": {"notes": ["The gap of these bands, 1.65 eV, is well under HSE06's with spin–orbit coupling, 2.91, but HSE06 can overstate the gaps of such compounds, so either may be the nearer."]}, "run_times": {"this_property": ["r²SCAN single point with band energies, 2 runs (10 atoms, 100 k-points): 6 s (bands at 1 k-point) and 11 s (bands at 114 k-points) on 4 vCPUs (AMD EPYC).", "r²SCAN single point with band energies, 4 runs (10 atoms, 100 k-points): from 7 s (bands at 280 k-points) to 8 s (bands at 320 k-points) on 16 vCPUs (AMD EPYC), summing to 29 s.", "BoltzTraP2, band interpolation and Boltzmann transport (10 atoms, 4 bands, 636 irreducible k-points): 8 s on 4 vCPUs (AMD EPYC).", "Together these used 9.4 vCPU-minutes."]}}